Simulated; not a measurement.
{"series": "GaN with 8 Mg on cation sites and 8 X on cation sites, in a cell of 48 formula units, stress-free", "what_changes": "the element X", "about": "These values are gathered from the members' own records, and the series may have further members that aren't given here. A pair of members is compared in the methods that have both. The methods disagree on it if two put it in opposite orders, each by more than any stated margin, and it's otherwise too close to tell if one is within that margin. Signs are counted likewise. A percentage is null where the mean size is within the margin. Agreement between methods doesn't show that they're right.", "quantities": [{"quantity": "the rock salt phase's energy over the wurtzite phase's, in meV per formula unit", "methods_and_checks": ["DFT, from structures that the learned potential PET-MAD proposed. Each semilocal functional has its own relaxations, and any other method is a single point on those of r²SCAN+rVV10. Rock salt's cations are always quasi-random. The nearest checks against measurements follow, for r²SCAN+rVV10. The dopant's share past which rock salt is lower than wurtzite, against where it first appears in films: 33% off on 4 values (mark 25%). This missed our marks. It's 49% against 35 to 40% in AlScN, 37% against 58% in ZnMgO, and 19% against 30% in AlCrN."], "members": [{"member": "Ti", "r²SCAN+rVV10": 435.7, "r²SCAN": 490.1, "PBEsol": 410.1, "LDA": 403.4, "HSE06": 497.6}, {"member": "Zr", "r²SCAN+rVV10": 403.2, "r²SCAN": 456.8, "PBEsol": 372.9, "LDA": 370.2, "HSE06": 455.5}, {"member": "Hf", "r²SCAN+rVV10": 394.3, "r²SCAN": 449.5, "PBEsol": 370.4, "LDA": 369.4, "HSE06": 448.2}, {"member": "Si", "r²SCAN+rVV10": 675.2, "r²SCAN": 724.6, "PBEsol": 614.6, "LDA": 621.1, "HSE06": 717.9}, {"member": "Ge", "r²SCAN+rVV10": 656.7, "r²SCAN": 709.9, "PBEsol": 615.4, "LDA": 622.1, "HSE06": 719.6}, {"member": "Sn", "r²SCAN+rVV10": 552.4, "r²SCAN": 606.4, "PBEsol": 532.2, "LDA": 538.2, "HSE06": 621.0}], "agreement": {"margin": 2.0, "all methods": {"on_each_member's_sign": {"agree": 6, "disagree": 0}, "on_each_pair's_order": {"agree": 13, "disagree": 0, "too_close_to_tell": 2}}, "r²SCAN against r²SCAN+rVV10": {"on_each_member's_sign": {"agree": 6, "disagree": 0}, "on_each_pair's_order": {"agree": 15, "disagree": 0}, "mean_difference": 53.3, "mean_absolute_difference_as_percent_of_the_mean_size": 10.3, "mean_absolute_difference_in_changes_between_members_as_percent_of_their_mean_size": 1.4}, "PBEsol against r²SCAN+rVV10": {"on_each_member's_sign": {"agree": 6, "disagree": 0}, "on_each_pair's_order": {"agree": 14, "disagree": 0, "too_close_to_tell": 1}, "mean_difference": -33.7, "mean_absolute_difference_as_percent_of_the_mean_size": 6.5, "mean_absolute_difference_in_changes_between_members_as_percent_of_their_mean_size": 11.3}, "LDA against r²SCAN+rVV10": {"on_each_member's_sign": {"agree": 6, "disagree": 0}, "on_each_pair's_order": {"agree": 13, "disagree": 0, "too_close_to_tell": 2}, "mean_difference": -32.2, "mean_absolute_difference_as_percent_of_the_mean_size": 6.2, "mean_absolute_difference_in_changes_between_members_as_percent_of_their_mean_size": 10.0}, "HSE06 against r²SCAN+rVV10": {"on_each_member's_sign": {"agree": 6, "disagree": 0}, "on_each_pair's_order": {"agree": 14, "disagree": 0, "too_close_to_tell": 1}, "mean_difference": 57.0, "mean_absolute_difference_as_percent_of_the_mean_size": 11.0, "mean_absolute_difference_in_changes_between_members_as_percent_of_their_mean_size": 7.4}}}, {"quantity": "the wurtzite phase's gap, in eV", "methods_and_checks": ["DFT, from structures that the learned potential PET-MAD proposed. Each semilocal functional has its own relaxations, and any other method is a single point on those of r²SCAN+rVV10. The gap counts a defect's level. The nearest checks against measurements follow. The HSE06 gap, against AlScN, AlBN, AlYN and ZnMgO films: 12% off on 13 values (mark 10%); the changes are 39% off; 7 of 8 go the right way. This missed our marks."], "members": [{"member": "Ti", "r²SCAN+rVV10": 1.85, "r²SCAN": 1.86, "PBEsol": 1.57, "LDA": 1.53, "HSE06": 2.75}, {"member": "Zr", "r²SCAN+rVV10": 2.15, "r²SCAN": 2.15, "PBEsol": 1.69, "LDA": 1.84, "HSE06": 2.94}, {"member": "Hf", "r²SCAN+rVV10": 2.1, "r²SCAN": 2.1, "PBEsol": 1.63, "LDA": 1.81, "HSE06": 2.9}, {"member": "Si", "r²SCAN+rVV10": 2.13, "r²SCAN": 2.12, "PBEsol": 1.62, "LDA": 1.84, "HSE06": 3.03}, {"member": "Ge", "r²SCAN+rVV10": 1.63, "r²SCAN": 1.62, "PBEsol": 1.15, "LDA": 1.35, "HSE06": 2.52}, {"member": "Sn", "r²SCAN+rVV10": 1.13, "r²SCAN": 1.13, "PBEsol": 0.71, "LDA": 0.84, "HSE06": 1.95}], "agreement": {"margin": 0.03, "all methods": {"on_each_member's_sign": {"agree": 6, "disagree": 0}, "on_each_pair's_order": {"agree": 12, "disagree": 1, "too_close_to_tell": 2}}, "r²SCAN against r²SCAN+rVV10": {"on_each_member's_sign": {"agree": 6, "disagree": 0}, "on_each_pair's_order": {"agree": 13, "disagree": 0, "too_close_to_tell": 2}, "mean_difference": -0.00167, "mean_absolute_difference_as_percent_of_the_mean_size": 0.3, "mean_absolute_difference_in_changes_between_members_as_percent_of_their_mean_size": 1.9}, "PBEsol against r²SCAN+rVV10": {"on_each_member's_sign": {"agree": 6, "disagree": 0}, "on_each_pair's_order": {"agree": 13, "disagree": 0, "too_close_to_tell": 2}, "mean_difference": -0.437, "mean_absolute_difference_as_percent_of_the_mean_size": 23.8, "mean_absolute_difference_in_changes_between_members_as_percent_of_their_mean_size": 19.6}, "LDA against r²SCAN+rVV10": {"on_each_member's_sign": {"agree": 6, "disagree": 0}, "on_each_pair's_order": {"agree": 12, "disagree": 0, "too_close_to_tell": 3}, "mean_difference": -0.297, "mean_absolute_difference_as_percent_of_the_mean_size": 16.2, "mean_absolute_difference_in_changes_between_members_as_percent_of_their_mean_size": 3.8}, "HSE06 against r²SCAN+rVV10": {"on_each_member's_sign": {"agree": 6, "disagree": 0}, "on_each_pair's_order": {"agree": 13, "disagree": 0, "too_close_to_tell": 2}, "mean_difference": 0.85, "mean_absolute_difference_as_percent_of_the_mean_size": 46.4, "mean_absolute_difference_in_changes_between_members_as_percent_of_their_mean_size": 13.4}}}, {"quantity": "the barrier to uniform reversal by the layered hexagonal structure, in meV per formula unit", "methods_and_checks": ["DFT, from structures that the learned potential PET-MAD proposed. Each semilocal functional has its own relaxations, and any other method is a single point on those of r²SCAN+rVV10. A barrier is its top over the starting state, so it leaves out the larger climb from any lower structure on the way. Barriers have no measured values. The nearest checks against measurements follow, for r²SCAN+rVV10. The steepest slope of a uniform reversal's energy against its polarisation, in stress-free cells, against alloy films' coercive fields: 4.0 times as large on 9 values (mark 50%). This missed our marks. In clamped AlScN it's 6 times. Films switch by nuclei and moving walls. That slope's relative changes, against those of coercive fields: the changes are 39% off; 12 of 14 go the right way. This met our marks."], "members": [{"member": "Ti", "r²SCAN+rVV10": 248.5, "r²SCAN": 259.7, "PBEsol": 231.7, "LDA": 233.1, "HSE06": 259.6}, {"member": "Zr", "r²SCAN+rVV10": 229.6, "r²SCAN": 239.4, "PBEsol": 211.2, "LDA": 215.2, "HSE06": 233.6}, {"member": "Hf", "r²SCAN+rVV10": 230.3, "r²SCAN": 240.9, "PBEsol": 214.7, "LDA": 218.7, "HSE06": 235.8}, {"member": "Si", "r²SCAN+rVV10": 424.6, "r²SCAN": 432.9, "PBEsol": 394.5, "LDA": 404.8, "HSE06": 428.5}, {"member": "Ge", "r²SCAN+rVV10": 407.6, "r²SCAN": 416.6, "PBEsol": 383.3, "LDA": 394.5, "HSE06": 414.5}, {"member": "Sn", "r²SCAN+rVV10": 344.1, "r²SCAN": 352.8, "PBEsol": 329.4, "LDA": 339.7, "HSE06": 352.5}], "agreement": {"margin": 2.0, "all methods": {"on_each_member's_sign": {"agree": 6, "disagree": 0}, "on_each_pair's_order": {"agree": 14, "disagree": 0, "too_close_to_tell": 1}}, "r²SCAN against r²SCAN+rVV10": {"on_each_member's_sign": {"agree": 6, "disagree": 0}, "on_each_pair's_order": {"agree": 14, "disagree": 0, "too_close_to_tell": 1}, "mean_difference": 9.6, "mean_absolute_difference_as_percent_of_the_mean_size": 3.1, "mean_absolute_difference_in_changes_between_members_as_percent_of_their_mean_size": 1.3}, "PBEsol against r²SCAN+rVV10": {"on_each_member's_sign": {"agree": 6, "disagree": 0}, "on_each_pair's_order": {"agree": 14, "disagree": 0, "too_close_to_tell": 1}, "mean_difference": -20.0, "mean_absolute_difference_as_percent_of_the_mean_size": 6.4, "mean_absolute_difference_in_changes_between_members_as_percent_of_their_mean_size": 6.5}, "LDA against r²SCAN+rVV10": {"on_each_member's_sign": {"agree": 6, "disagree": 0}, "on_each_pair's_order": {"agree": 14, "disagree": 0, "too_close_to_tell": 1}, "mean_difference": -13.1, "mean_absolute_difference_as_percent_of_the_mean_size": 4.2, "mean_absolute_difference_in_changes_between_members_as_percent_of_their_mean_size": 5.6}, "HSE06 against r²SCAN+rVV10": {"on_each_member's_sign": {"agree": 6, "disagree": 0}, "on_each_pair's_order": {"agree": 14, "disagree": 0, "too_close_to_tell": 1}, "mean_difference": 6.63, "mean_absolute_difference_as_percent_of_the_mean_size": 2.1, "mean_absolute_difference_in_changes_between_members_as_percent_of_their_mean_size": 3.2}}}, {"quantity": "the barrier on the lowest free path found, in meV per formula unit", "methods_and_checks": ["DFT, from structures that the learned potential PET-MAD proposed. Each semilocal functional has its own relaxations, and any other method is a single point on those of r²SCAN+rVV10. A barrier is its top over the starting state, so it leaves out the larger climb from any lower structure on the way. On a free path the rows of atoms needn't reverse in step, so its barrier depends on the cell's size. The main method is r²SCAN+rVV10. The other methods have only the saddle that is highest in the main one. Barriers have no measured values. The nearest checks against measurements follow, for r²SCAN+rVV10. The steepest slope of a uniform reversal's energy against its polarisation, in stress-free cells, against alloy films' coercive fields: 4.0 times as large on 9 values (mark 50%). This missed our marks. In clamped AlScN it's 6 times. Films switch by nuclei and moving walls. That slope's relative changes, against those of coercive fields: the changes are 39% off; 12 of 14 go the right way. This met our marks."]}, {"quantity": "the polarisation that reverses by the layered hexagonal structure, in μC/cm²", "methods_and_checks": ["DFT, from structures that the learned potential PET-MAD proposed. Each semilocal functional has its own relaxations, and any other method is a single point on those of r²SCAN+rVV10. The nearest checks against measurements follow, for r²SCAN+rVV10. The polarisation, against the remanent one of AlScN, AlBN, AlYN, AlGdN, GaScN and ZnMgO films: 7% off on 15 values (mark 10%); the changes are 37% off; 6 of 6 go the right way. This met our marks."], "members": [{"member": "Ti", "r²SCAN+rVV10": 127.3, "r²SCAN": 126.9, "PBEsol": 127.0, "LDA": 129.4}, {"member": "Zr", "r²SCAN+rVV10": 118.8, "r²SCAN": 118.7, "PBEsol": 118.8, "LDA": 120.6}, {"member": "Hf", "r²SCAN+rVV10": 120.7, "r²SCAN": 120.5, "PBEsol": 120.6, "LDA": 122.7}, {"member": "Si", "r²SCAN+rVV10": 134.5, "r²SCAN": 133.9, "PBEsol": 134.0, "LDA": 136.7}, {"member": "Ge", "r²SCAN+rVV10": 132.1, "r²SCAN": 131.5, "PBEsol": 131.5, "LDA": 134.2}, {"member": "Sn", "r²SCAN+rVV10": 126.2, "r²SCAN": 125.6, "PBEsol": 125.8, "LDA": 128.4}], "agreement": {"margin": 0.3, "all methods": {"on_each_member's_sign": {"agree": 6, "disagree": 0}, "on_each_pair's_order": {"agree": 15, "disagree": 0}}, "r²SCAN against r²SCAN+rVV10": {"on_each_member's_sign": {"agree": 6, "disagree": 0}, "on_each_pair's_order": {"agree": 15, "disagree": 0}, "mean_difference": -0.417, "mean_absolute_difference_as_percent_of_the_mean_size": 0.3, "mean_absolute_difference_in_changes_between_members_as_percent_of_their_mean_size": 3.4}, "PBEsol against r²SCAN+rVV10": {"on_each_member's_sign": {"agree": 6, "disagree": 0}, "on_each_pair's_order": {"agree": 15, "disagree": 0}, "mean_difference": -0.317, "mean_absolute_difference_as_percent_of_the_mean_size": 0.3, "mean_absolute_difference_in_changes_between_members_as_percent_of_their_mean_size": 3.8}, "LDA against r²SCAN+rVV10": {"on_each_member's_sign": {"agree": 6, "disagree": 0}, "on_each_pair's_order": {"agree": 15, "disagree": 0}, "mean_difference": 2.07, "mean_absolute_difference_as_percent_of_the_mean_size": 1.6, "mean_absolute_difference_in_changes_between_members_as_percent_of_their_mean_size": 2.3}}}]}